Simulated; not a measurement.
{"formula": "Rb2KCoF6", "space_group": "C2/m", "property": "band gap and magnetic moments under pressure", "method": {"name": "r²SCAN+U (U = 2.3 eV on Co), from cells of slightly less and more volume with the shape and atoms relaxed, at 0 K", "program": "dft", "known_error": "In our tests of r²SCAN on nine mostly stiff crystals without moments, the gap's dE/d ln V was on average 1.0 eV from the measured one and its dE/dP 7 meV per GPa, though a soft crystal's error per GPa can be many times that, and those tests say nothing of a magnet's slopes."}, "notes": ["The remaining notes are on the crystal's structure and ground state.", "In our tests on five chlorides and bromides, the gap in r²SCAN with a U was up to 1.5 eV too narrow. We have tested no fluoride, whose gap may be several eV too narrow.", "r²SCAN+U can choose the wrong magnetic order, or give one to a crystal that really has none.", "With a U, an order of the d orbitals can distort a crystal far more than it really does."], "caution": "Some of these results are doubtful; see the notes after them.", "values": {"gap_slope_with_pressure_meV_per_GPa": 3.5, "gap_slope_with_log_volume_eV": -0.15, "least_direct_gap_slope_with_log_volume_eV": -0.15, "log_moment_slope_with_log_volume": 0.01, "hydrostatic_bulk_modulus_GPa": 42.2}, "structure": {"cell": {"a": 10.757, "b": 6.196, "c": 6.255, "beta": 124.67}, "sites": [["Rb", "4i", 0.2477, 0, 0.7454], ["K", "2a", 0, 0, 0], ["Co", "2d", 0, 0.5, 0.5], ["F", "4i", 0.2831, 0, 0.2382], ["F", "8j", 0.0243, 0.2792, 0.3137]], "relaxed_in": "r²SCAN+U (U = 2.3 eV on Co)", "starting_structure": "a calculated one from the Materials Project"}, "ground_state": {"method": "r²SCAN+U", "program": "dft", "energy_above_hull_meV_per_atom": 0, "band_gap_eV": 2.6, "magnetic_order": "antiferromagnetic"}, "notes_on_the_results": {"notes": ["With 2% less and more volume (steps of 0.02 in ln V), and the shape and atoms relaxed, in the same magnetic order, the pressure changes by +0.89 and −0.80 GPa, which is a bulk modulus of 42.2 GPa. Each 1% of volume changes a by 0.33%, b by 0.35% and c by 0.30%, and the angles too.", "The r²SCAN+U gap changes by +3 meV when squeezed and by −3 meV when stretched, so dE/d ln V is −0.15 eV and dE/dP is 3.5 meV per GPa.", "The gap stays direct, so the least direct gap has nearly the same slope.", "The integral of the spin density's size, which is 0.41 μB per atom, changes by −0.02% when squeezed and by +0.02% when stretched, so d ln m/d ln V is 0.01.", "Its elastic constants didn't settle whether the structure is mechanically stable, and these results are for it with its symmetry kept.", "A slope of under 1 eV in the volume is within the method's error, so even its sign is unsure.", "The remaining notes are on the crystal's structure and ground state.", "The crystal's relaxation began in space group Fm-3m with 10 atoms in the primitive cell, and didn't keep that symmetry.", "Against the structure on which the magnetic orders were first compared, the lowest one's relaxation strains the crystal by up to 1.1% and shifts atoms by up to 0.28 Å."]}, "run_times": {"this_property": ["r²SCAN+U relaxation in a fixed cell, 7 runs (20 atoms, 108 k-points, spin-polarised): from 18 s (1 step) to 43 s (5 steps) on 16 vCPUs (AMD EPYC), summing to 3.6 min.", "r²SCAN+U single point with band energies, 3 runs (20 atoms, 108 k-points, bands at 41 k-points, spin-polarised): 21 to 25 s each on 16 vCPUs (AMD EPYC), summing to 68 s.", "Together these used 75 vCPU-minutes."]}}